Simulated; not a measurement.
{"formula": "Ce2SnBr8", "space_group": "C2/m", "property": "relaxed structure and formation energy", "method": {"name": "r²SCAN+rVV10", "program": "dft", "known_error": "On layered crystals in our tests, it missed measured formation enthalpies by 0.08 eV per atom and volumes by 1.9% on average. Its competing phases and elements may have used any of our builds. Put on one zero, their energies agreed within 0.13 meV per atom in nine of ten, but about one magnetic run in fifty ended in another state."}, "notes": ["The values with spin–orbit coupling rest on a further run, with no atom moved and the spins started along c. All the others leave it out.", "The hull is built from a list of measured and predicted phases of these elements, in the same method. Most of those were relaxed by a learned potential and then loosely by DFT, which in a few left the potential's cell as it was.", "A label such as Br1 counts that element's sites, in the structure's order.", "The formation energy is relative to fcc Ce, grey Sn and solid Br₂.", "Our list of phases has no other structure of this formula, so none was compared.", "r²SCAN leaves the 4f electron of trivalent Ce at the Fermi level, which can make an insulator a metal. A partly filled 4f shell has several states in r²SCAN, and a calculation can end in one that is up to 0.1 eV per atom above the lowest.", "Its gap is called direct or indirect in the zone of the magnetic cell, which is twice as large as the crystal's primitive cell and folds its bands.", "r²SCAN+rVV10 can choose the wrong magnetic order, or give one to a crystal that really has none.", "The moment on Ce is the spin alone, without the orbital moment, which opposes the spin and is usually larger."], "caution": "Some of these results are doubtful; see the notes after them.", "structure": {"cell": {"a": 21.665, "b": 4.215, "c": 7.72, "beta": 91.18}, "sites": [["Ce", "4i", 0.3397, 0, 0.6693], ["Sn", "2a", 0, 0, 0], ["Br", "4i", 0.1093, 0, 0.5464], ["Br", "4i", 0.1382, 0, 0.0411], ["Br", "4i", 0.2631, 0, 0.3131], ["Br", "4i", 0.4819, 0, 0.7376]], "relaxed_in": "r²SCAN+rVV10", "before_relaxation": {"source": "a calculated one from the Alexandria database", "space_group": "C2/m", "cell": {"a": 22.865, "b": 4.215, "c": 8.346, "beta": 97.05}, "sites": [["Ce", "4i", 0.341, 0, 0.6641], ["Sn", "2a", 0, 0, 0], ["Br", "4i", 0.1151, 0, 0.5323], ["Br", "4i", 0.1328, 0, 0.0617], ["Br", "4i", 0.257, 0, 0.327], ["Br", "4i", 0.4802, 0, 0.7465]]}}, "values": {"formation_energy_eV_per_atom": -1.777, "energy_above_hull_meV_per_atom": 38, "cohesive_energy_eV_per_atom": 3.96, "band_gap_eV": 1.04, "gap_is_direct": false, "least_direct_gap_eV": 1.05, "density_g_per_cm3": 4.89, "volume_Å3_per_atom": 32.04, "magnetic_order": "antiferromagnetic", "kind_of_order_is_decided_in_this_method": false, "net_moment_μB_per_formula_unit": 0.0, "formation_energy_with_spin_orbit_eV_per_atom": -1.77, "band_gap_with_spin_orbit_eV": 0.97, "dimensions_of_bonding": 2, "is_polar": false, "nearest_neighbours_Å": {"Ce–Br": 2.92, "Sn–Br": 2.94}, "neighbours": {"Ce": "8 Br at 2.92 to 3.18 Å", "Sn": "6 Br (4 at 2.94 and 2 at 3.01 Å) [SnBr₆ octahedron, angles 79 to 101°]", "Br1": "2 Ce at 2.92 Å (93° apart)", "Br2": "1 Sn at 3.01 Å and 2 Ce at 3.10 Å", "Br3": "3 Ce (2 at 3.07 and 1 at 3.18 Å)", "Br4": "2 Sn at 2.94 Å and 1 Ce at 3.11 Å"}, "lowest_mixture_of_other_formulas": [{"formula": "CeBr3", "space_group": "P6_3/m", "share_of_atoms": 0.727, "formation_energy_eV_per_atom": -2.185, "structure_is_from": "the Materials Project"}, {"formula": "SnBr2", "space_group": "Pnma", "share_of_atoms": 0.273, "formation_energy_eV_per_atom": -0.832, "structure_is_from": "the Materials Project"}], "energy_above_that_mixture_meV_per_atom": 38}, "notes_on_the_results": {"notes": ["DFT reaches this structure both by itself and after a learned potential has taken the relaxation's first steps. No distortion of lower symmetry was looked for, except any that an order of spins or orbitals brings, so the crystal may be unstable against one.", "Through its 8 Br, Ce shares faces with 2 Ce, and edges with 2 Ce and 2 Sn. Through its 6 Br, Sn shares edges with 4 Ce and 2 Sn.", "The strongest bonds, judged by their lengths, form layers, and the shortest contact between those is Br–Br at 3.77 Å.", "The magnetic order is undecided, since the states that were compared may fill their orbitals differently.", "In its magnetic order, a distortion shifts atoms by up to 0.01 Å, which is averaged out in the structure that is given.", "Beside the open 4f shell of trivalent Ce, the gap in r²SCAN+rVV10 usually opens at the 4f levels, and one of this size was typically a third of HSE06's in our tests."]}, "run_times": {"relaxation_and_ground_state": ["The learned potential PET-MAD, first guess at the structure, which DFT may not use (11 atoms): 10 s on 4 vCPUs (Intel Xeon).", "r²SCAN+rVV10 single point, 5 runs (11 atoms, spin-polarised): from 69 s (36 k-points, light settings) to 3.8 min (36 k-points) on 4 vCPUs (Intel Xeon), summing to 10 min.", "r²SCAN+rVV10 single point, 14 runs (spin-polarised): from 14 s (11 atoms, 48 k-points, light settings) to 2.1 min (11 atoms, 160 k-points) on 16 vCPUs, summing to 11 min.", "r²SCAN+rVV10 relaxation, 4 runs (11 atoms, spin-polarised): from 75 s (36 k-points, 2 steps) to 3.1 min (60 k-points, 10 steps) on 16 vCPUs (Intel Xeon), summing to 9.1 min.", "r²SCAN+rVV10 single point (11 atoms, 36 k-points, light settings): 12 s on 4 vCPUs (Intel Xeon).", "r²SCAN+rVV10 single point, 4 runs (22 atoms, spin-polarised, light settings): from 24 s (24 k-points) to 43 s (40 k-points) on 16 vCPUs (Intel Xeon), summing to 2.0 min.", "r²SCAN+rVV10 relaxation, 2 runs (22 atoms, spin-polarised): 27 s (18 k-points, 7 steps) and 71 s (64 k-points, 2 steps) on 16 vCPUs.", "r²SCAN+rVV10 single point with band energies, 3 runs (22 atoms, spin-polarised): from 25 s (12 k-points, bands at 14 k-points) to 2.0 min (64 k-points, bands at 82 k-points) on 16 vCPUs (Intel Xeon), summing to 4.2 min.", "r²SCAN+rVV10+SOC single point with band energies (22 atoms, 12 k-points, bands at 14 k-points): 65 s on 16 vCPUs (Intel Xeon).", "Together these used 8.4 vCPU-hours."]}}